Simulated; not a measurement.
{"formula": "InGaVF6", "space_group": "P312", "property": "surface energy and band edges", "of": {"face": "(1 0 -1 1)", "terminations": ["F, with F at 1.31 Å beneath it as cut", "F, with Ga at 0.56 Å beneath it as cut"]}, "method": {"name": "r²SCAN+U (U = 1 eV on V) on a slab", "program": "dft"}, "notes": ["The cut isn't flat, but goes round some atoms.", "The cut breaks 7.5 In–F (2.75 Å) and 5.0 Ga–F (1.90 Å) bonds per nm², for the two new faces together.", "The slab's two sides differ, so its energy and stress are their means, and any pair of numbers is in the order of the terminations.", "With a U, the d or f electrons at a face may have several states, and no other was sought.", "The slab is bare and stoichiometric. A learned potential (PET-OMat) chose its cut.", "The remaining notes are on the crystal's structure and ground state.", "In our tests on five chlorides and bromides, the gap in r²SCAN with a U was up to 1.5 eV too narrow. We have tested no fluoride, whose gap may be several eV too narrow.", "r²SCAN+U can choose the wrong magnetic order, or give one to a crystal that really has none."], "caution": "Some of these results are doubtful; see the notes after them.", "values": {"mean_surface_energy_J_per_m2": null, "ionisation_energy_eV": null, "electron_affinity_eV": null}, "structure": {"cell": {"a": 5.356, "c": 5.915}, "sites": [["In", "1a", 0, 0, 0], ["Ga", "1d", "1/3", "2/3", 0.5], ["V", "1f", "2/3", "1/3", 0.5], ["F", "6l", 0.0262, 0.384, 0.3212]], "relaxed_in": "r²SCAN+U (U = 1 eV on V)", "starting_structure": "a calculated one from the Alexandria database", "slab": {"atoms": 54, "thickness_A": 21.9, "surface_cell": {"a": 5.36, "b": 7.98, "gamma": 109.6}}}, "ground_state": {"method": "r²SCAN+U", "program": "dft", "energy_above_hull_meV_per_atom": 40, "magnetic_order": "antiferromagnetic", "kind_of_order_is_decided_in_this_method": false}, "notes_on_the_results": {"notes": ["As cut, the slab has an electric field inside, from a polar cut or from charge that passes between its sides, and it wasn't relaxed. Another termination of this face needn't have one. Such a field tilts a slab's levels, and makes its energy depend on its thickness. So its figures are unreliable, and none is given as a value.", "The remaining notes are on the crystal's structure and ground state.", "The magnetic order is undecided, since the lowest states are too close to rank with confidence.", "The gap depends on the order: in r²SCAN+U and on the same k-points, another state, with a net moment of 3.0 μB per formula unit, has a gap that is 0.07 eV narrower."], "on_the_method": {"known_error": "None applies, since it gives no value."}}, "run_times": {"this_property": ["The learned potential PET-OMat, first guess at the structure, which DFT may not use (18 atoms): 7 s on 4 vCPUs (Intel Xeon).", "The learned potential PET-OMat, screening and relaxations of candidate slabs, 7 runs: from 9 s (at most 96 atoms) to 4.2 min (at most 200 atoms, 1 face) on 16 vCPUs, summing to 18 min.", "r²SCAN+U relaxation in a fixed cell, 8 runs (spin-polarised, cell with vacuum): from 40 s (36 atoms, 6 k-points, 5 steps) to 17 min (216 atoms, 2 k-points, 14 steps) on 16 vCPUs (AMD EPYC), summing to 40 min.", "r²SCAN+U single point, 25 runs (spin-polarised): from 11 s (18 atoms, 54 k-points) to 29 min (216 atoms, 3 k-points, cell with vacuum) on 16 vCPUs (AMD EPYC), summing to 1.7 h.", "r²SCAN+U single point, 2 runs (18 atoms, spin-polarised): 34 s (48 k-points) and 36 s (40 k-points) on 4 vCPUs (AMD EPYC).", "r²SCAN+U single point, 3 runs (spin-polarised, cell with vacuum): from 27 min (144 atoms, 30 k-points) to 93 min (216 atoms, 18 k-points) on 32 vCPUs, summing to 2.8 h.", "r²SCAN+U single point with band energies, 4 runs (spin-polarised, cell with vacuum): from 88 s (54 atoms, 12 k-points, bands at 18 k-points) to 15 min (216 atoms, 3 k-points, bands at 9 k-points) on 16 vCPUs (AMD EPYC), summing to 29 min.", "r²SCAN+U single point with band energies (18 atoms, 30 k-points, bands at 1 k-point, spin-polarised): 23 s on 4 vCPUs (AMD EPYC).", "HSE06 single point with band energies (18 atoms, 30 k-points, bands at 3 k-points, spin-polarised): 75 s on 16 vCPUs (AMD EPYC).", "HSE06 single point, 3 runs (spin-polarised, cell with vacuum): from 1.9 min (36 atoms, 6 k-points) to 12 min (72 atoms, 4 k-points) on 16 vCPUs (AMD EPYC), summing to 21 min.", "Together these used 147 vCPU-hours.", "These runs were for 9 cuts of its faces together."]}}